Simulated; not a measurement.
{"formula": "Zr6NiP2", "space_group": "P-62m", "property": "electric field gradients and quadrupole couplings", "method": {"name": "r²SCAN", "program": "our DFT code", "known_error": "In our tests on 74 crystals, 83 quadrupole couplings of various elements lay typically 10% from the measured ones, and within 25% four times in five, though small ones can be far off."}, "notes": ["The gradients are for atoms at rest. Vzz is the tensor's principal value of largest size. A coupling is the size of eQVzz/h, for the isotope's tabulated quadrupole moment Q (Stone, IAEA, INDC(NDS)-0833, 2021). A site's number counts its element's sites in the structure's order.", "The gradient at Ni is less sure than the known error says. In our repeats of gradients over 0.3 × 10²¹ V/m² that passed our other checks, our DFT code's and VASP's sizes differed by over a quarter at 17 of 48 sites of Ni and 12 of 44 of Ir, against 4% of all others."], "caution": "Some of these results are doubtful; see the notes after them.", "structure": {"cell": {"a": 7.337, "c": 3.605}, "sites": [["Zr", "3f", 0.4169, 0, 0], ["Zr", "3g", 0.7487, 0, 0.5], ["Ni", "1a", 0, 0, 0], ["P", "2d", "1/3", "2/3", 0.5]], "relaxed_in": "r²SCAN", "starting_structure": "a calculated one from the Alexandria database"}, "values": {"sites": {"Zr1": {"Vzz_1e21_V_per_m2": -4.72, "asymmetry": 0.46, "isotope": "91Zr", "quadrupole_coupling_size_MHz": 20.1, "highest_NQR_line_MHz": 5.8}, "Zr2": {"Vzz_1e21_V_per_m2": -3.58, "asymmetry": 0.04, "isotope": "91Zr", "quadrupole_coupling_size_MHz": 15.3, "highest_NQR_line_MHz": 4.57}, "Ni": {"Vzz_1e21_V_per_m2": 7.01, "asymmetry": 0.0, "Vzz_axis": "along c", "isotope": "61Ni", "quadrupole_coupling_size_MHz": 27.4, "highest_NQR_line_MHz": 13.7}, "P": {"Vzz_1e21_V_per_m2": -0.08, "asymmetry": 0.0}}}, "ground_state": {"method": "r²SCAN", "program": "our DFT code", "energy_above_hull_meV_per_atom": 43, "magnetic_order": "none"}, "notes_on_the_results": {"notes": ["By Löwdin's projections, Ni's d orbitals hold 8.72 electrons, and dxy + dx²−y² − (dxz + dyz)/2 − dz² is +0.10, with z along the axis of Vzz. These counts move charge from anions to cations, so they compare only between sites with like neighbours, and to about 0.03 electron. A positive imbalance makes Vzz more positive, but uneven p orbitals, which aren't counted, often outweigh it.", "At Zr1, Zr2 and P, a coarser mesh of k-points may change the gradient by up to a quarter, or by 0.04 × 10²¹ V/m² where it is small."]}, "run_times": {"this_property": ["Our DFT code, r²SCAN single point with electric field gradients (9 atoms, 2,783 k-points): 18 s on 16 vCPUs (AMD EPYC).", "Our DFT code, r²SCAN single point with electric field gradients (9 atoms, 1,458 k-points): 19 s on 4 vCPUs (AMD EPYC).", "Our DFT code, r²SCAN single point (9 atoms, 686 k-points): 34 s on 4 vCPUs (AMD EPYC).", "Together these used 8.3 vCPU-minutes."]}}